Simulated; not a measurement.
{"formula": "SrAgTeI", "space_group": "R-3m", "property": "band gap", "method": {"name": "HSE06, without phonons or spin–orbit coupling, but for the values that name the coupling", "program": "dft", "known_error": "In our tests on 80 compounds of Cu or Ag, HSE06 missed the measured gap by 0.35 eV on average, and was usually too narrow."}, "notes": ["The change that spin–orbit coupling makes to the gap is from HSE06 made self-consistent with it."], "values": {"band_gap_eV": 2.61, "gap_type": "direct", "valence_top_at": "Γ", "conduction_bottom_at": "Γ", "least_direct_gap_eV": 2.61, "band_gap_with_spin_orbit_eV": 2.37, "least_direct_gap_with_spin_orbit_eV": 2.37}, "structure": {"cell": {"a": 4.681, "c": 44.051}, "sites": [["Ag", "6c", 0, 0, 0.188], ["Sr", "6c", 0, 0, 0.4131], ["Te", "6c", 0, 0, 0.1229], ["I", "6c", 0, 0, 0.2952]], "relaxed_in": "r²SCAN+rVV10", "starting_structure": "a calculated one from the Alexandria database"}, "ground_state": {"method": "r²SCAN+rVV10", "program": "dft", "energy_above_hull_meV_per_atom": 21, "band_gap_eV": 2.19, "band_gap_with_spin_orbit_eV": 1.99, "magnetic_order": "none"}, "run_times": {"this_property": ["HSE06 single point with band energies (8 atoms, 49 k-points, bands at 3 k-points): 20 s on 16 vCPUs (AMD EPYC).", "HSE06 single point (8 atoms, 16 k-points): 6 s on 16 vCPUs (AMD EPYC).", "HSE06+SOC single point (8 atoms, 16 k-points): 30 s on 16 vCPUs (AMD EPYC).", "Together these used 15 vCPU-minutes."]}}